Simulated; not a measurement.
{"material": "amorphous Ba₀.₈Y₀.₂O₁.₁ on GaN", "family": "amorphous insulators on GaN and silicon carbide", "design": {"channel": "GaN", "host": "Ba", "guest": "Y", "share": 0.2, "nitrogen": 0}, "what": "one cell of amorphous Ba₀.₈Y₀.₂O₁.₁", "formula": "Ba32Y8O44", "method": "Quenched from the melt with the learned potential PET-MAD, which also gave the vibrations, and relaxed with its cell in r²SCAN (our DFT code). The gap with vibrations is from one snapshot, so its difference from the gap at rest is noisy. A gap is at Γ. It passes over one filled level for every 20 anions, and up to as many empty ones that are spread over fewer than ten atoms. Our DFT code is version 0.2.0, and VASP is version 6.6.1, in our patched build r10. PET-MAD gives forces in two ways, as the gradient of its energy and by a quicker direct prediction, which needn't agree with it. This cell was quenched with the gradient, and the glasses in the method's own check against measurements with the direct forces. The optical permittivity is from r²SCAN in VASP.", "check_against_measurements": {"summary": "Barriers for holes were compared with 18 photoemission values from three groups, mostly of simple oxides on GaN. A change of insulator within one group's values was 0.63 eV off, against 1.03 eV for predicting no change, but among the metal oxides alone it was hardly better than predicting no change. Barriers for electrons failed the same check (1.6 eV off, no better than no change), and oxynitrides, the interface's own dipole and the other properties are unchecked.", "properties": {"barrier for holes": {"bar": "missed, with an error in a change of 0.63 eV, where 0.5 was allowed and predicting no change gives 1.03", "least_change_taken_as_resolved": "0.65 eV"}}, "failed": {"barrier for electrons": "an error in a change of 1.63 eV, against a bar of 0.50 and 1.60 for predicting no change"}}, "known_limit": "Against 12 measured cases on GaN and SiC, ten of this method's conduction edges were within about 0.8 eV, as often high as low. MgO's was about 3 eV too low, and that of an oxide of Al and Ti 1.5 eV too high. So a change in the barrier for electrons between insulators was no better than predicting none.", "caveats": ["By our own rule, a cell is partly crystallised if its cations' strongest Bragg peak is over half a perfect crystal's. Glassy ones have 0.15 to 0.4 of it, and some lie between.", "The hybrid's gaps of these glasses can miss those of real films by about 2 eV either way. Silica's is 9.9 eV against a measured 8.9 (Afanas'ev and Stesmans, 2000), and MgO's barriers on GaN are 2.3 eV for holes and 0.1 for electrons, against a measured 1.2 and 2.8 (Supardan and colleagues, 2019)."], "quench_ps": 13.8, "partly_crystallised": false, "density_g_cm3": 5.115, "optical_permittivity_zz": 3.605, "gap_ev": {"r2scan": 2.52, "hse06": 3.387, "dielectric_dependent_pbe0": 4.333, "dielectric_dependent_pbe0_with_vibrations": 3.988}, "cations": {"Ba": {"anions_around": 4.75, "median_bond_angstrom": 2.637}, "Y": {"anions_around": 5.125, "median_bond_angstrom": 2.265}}, "largest_force_left_ev_angstrom": 0.028, "structure_from_learned_potential": {"lattice_angstrom": [[12.365, 0.0, 0.0], [0.0, 12.365, 0.0], [0.0, 0.0, 12.365]], "sites_fractional": [["O", 0.661, 0.7308, 0.1143], ["Y", 0.5052, 0.3616, 0.7461], ["O", 0.587, 0.0261, 0.7204], ["Ba", 0.2566, 0.8563, 0.8781], ["O", 0.0458, 0.8232, 0.3203], ["O", 0.3739, 0.8826, 0.7074], ["Ba", 0.9353, 0.8472, 0.7847], ["Ba", 0.6416, 0.7969, 0.3095], ["Y", 0.5122, 0.1314, 0.5944], ["Ba", 0.891, 0.755, 0.1815], ["Y", 0.3113, 0.4671, 0.9758], ["Ba", 0.7375, 0.9452, 0.5872], ["O", 0.054, 0.8494, 0.0037], ["Ba", 0.4937, 0.109, 0.3232], ["O", 0.9726, 0.5707, 0.1335], ["O", 0.6581, 0.2901, 0.2344], ["Ba", 0.153, 0.5242, 0.2293], ["O", 0.047, 0.3654, 0.3003], ["O", 0.1364, 0.2065, 0.6068], ["Ba", 0.2273, 0.0244, 0.6267], ["O", 0.2868, 0.6474, 0.9688], ["O", 0.4483, 0.4817, 0.6311], ["Y", 0.5714, 0.6219, 0.601], ["O", 0.2087, 0.4702, 0.8191], ["Ba", 0.5162, 0.4378, 0.3005], ["Ba", 0.1212, 0.2359, 0.1756], ["O", 0.8761, 0.1762, 0.537], ["O", 0.9016, 0.0469, 0.8087], ["Y", 0.8325, 0.587, 0.476], ["O", 0.1736, 0.4056, 0.0591], ["Ba", 0.9857, 0.3897, 0.9505], ["Ba", 0.7084, 0.2593, 0.4515], ["O", 0.3765, 0.0601, 0.4908], ["Ba", 0.6715, 0.9072, 0.0149], ["O", 0.5266, 0.6302, 0.4213], ["O", 0.9678, 0.2925, 0.7656], ["Ba", 0.4237, 0.8633, 0.5079], ["Y", 0.3542, 0.6329, 0.3959], ["O", 0.4902, 0.2646, 0.4357], ["O", 0.4771, 0.8872, 0.9375], ["O", 0.6275, 0.2617, 0.6553], ["Ba", 0.7941, 0.3973, 0.7048], ["Ba", 0.3196, 0.6314, 0.7287], ["O", 0.4447, 0.4876, 0.1022], ["O", 0.5266, 0.6673, 0.7692], ["O", 0.8029, 0.709, 0.3611], ["O", 0.212, 0.0657, 0.879], ["Ba", 0.0847, 0.7655, 0.5153], ["O", 0.8229, 0.4246, 0.4216], ["Ba", 0.9474, 0.9979, 0.3504], ["Ba", 0.8641, 0.4196, 0.218], ["O", 0.6224, 0.1317, 0.9934], ["O", 0.5949, 0.8034, 0.5905], ["O", 0.3346, 0.738, 0.2607], ["O", 0.7207, 0.8274, 0.8316], ["O", 0.7785, 0.9516, 0.2267], ["Ba", 0.0465, 0.5431, 0.7135], ["Ba", 0.0293, 0.0524, 0.9808], ["O", 0.1122, 0.7316, 0.7588], ["Ba", 0.7066, 0.6224, 0.8835], ["Ba", 0.4486, 0.6979, 0.0867], ["Ba", 0.0762, 0.6509, 0.9635], ["O", 0.0707, 0.0447, 0.2015], ["Ba", 0.2118, 0.2663, 0.7962], ["Ba", 0.766, 0.1425, 0.1462], ["O", 0.9007, 0.5579, 0.851], ["Ba", 0.4338, 0.0914, 0.8895], ["O", 0.2806, 0.7084, 0.5305], ["O", 0.735, 0.5756, 0.6215], ["Ba", 0.7243, 0.1499, 0.8189], ["O", 0.9978, 0.5738, 0.5205], ["Ba", 0.5788, 0.346, 0.0282], ["O", 0.3124, 0.4688, 0.3638], ["Y", 0.9781, 0.1326, 0.6663], ["O", 0.0126, 0.958, 0.6032], ["Ba", 0.1779, 0.8721, 0.1891], ["Ba", 0.3205, 0.3312, 0.5168], ["O", 0.6182, 0.0471, 0.4649], ["O", 0.413, 0.3339, 0.9011], ["Y", 0.5438, 0.8456, 0.7705], ["O", 0.3955, 0.2182, 0.6964], ["O", 0.651, 0.4045, 0.8461], ["Ba", 0.0104, 0.3495, 0.4893], ["O", 0.9293, 0.2506, 0.0853]]}, "structure_after_r2scan": {"lattice_angstrom": [[11.972, -0.177, -0.247], [-0.177, 12.576, 0.598], [-0.247, 0.598, 12.565]], "sites_fractional": [["O", 0.6754, 0.734, 0.129], ["Y", 0.4968, 0.362, 0.7407], ["O", 0.5746, 0.0249, 0.7165], ["Ba", 0.2435, 0.8471, 0.8668], ["O", 0.0771, 0.7904, 0.2963], ["O", 0.3581, 0.8668, 0.6995], ["Ba", 0.9305, 0.8535, 0.7817], ["Ba", 0.6477, 0.8153, 0.3039], ["Y", 0.4989, 0.1447, 0.5903], ["Ba", 0.8939, 0.7345, 0.1831], ["Y", 0.3116, 0.4664, 0.9804], ["Ba", 0.7334, 0.9577, 0.5841], ["O", 0.0497, 0.8432, 0.9934], ["Ba", 0.4717, 0.1392, 0.319], ["O", 0.9716, 0.5601, 0.1344], ["O", 0.6319, 0.2702, 0.2352], ["Ba", 0.1722, 0.5196, 0.2182], ["O", 0.0601, 0.3624, 0.3156], ["O", 0.1224, 0.228, 0.6145], ["Ba", 0.2086, 0.0408, 0.629], ["O", 0.2635, 0.6305, 0.0243], ["O", 0.4402, 0.4931, 0.6248], ["Y", 0.5753, 0.631, 0.6132], ["O", 0.1937, 0.4816, 0.8362], ["Ba", 0.5477, 0.4507, 0.2836], ["Ba", 0.1313, 0.2222, 0.2093], ["O", 0.8527, 0.224, 0.5911], ["O", 0.8866, 0.038, 0.8255], ["Y", 0.7967, 0.5973, 0.4661], ["O", 0.1935, 0.377, 0.0781], ["Ba", 0.996, 0.3732, 0.9653], ["Ba", 0.7005, 0.2703, 0.4548], ["O", 0.3553, 0.0783, 0.4918], ["Ba", 0.692, 0.9026, 0.9993], ["O", 0.5825, 0.6315, 0.4317], ["O", 0.9741, 0.2734, 0.8044], ["Ba", 0.4085, 0.8846, 0.5032], ["Y", 0.3998, 0.6452, 0.3955], ["O", 0.4826, 0.2798, 0.4368], ["O", 0.4751, 0.8726, 0.9288], ["O", 0.6156, 0.2715, 0.6531], ["Ba", 0.7959, 0.3927, 0.7126], ["Ba", 0.3108, 0.6368, 0.7117], ["O", 0.4746, 0.4887, 0.0795], ["O", 0.5169, 0.6616, 0.7751], ["O", 0.8364, 0.7531, 0.3881], ["O", 0.2032, 0.0539, 0.8518], ["Ba", 0.076, 0.7371, 0.4895], ["O", 0.7801, 0.4549, 0.3835], ["Ba", 0.9703, 0.9583, 0.3198], ["Ba", 0.8718, 0.4049, 0.2172], ["O", 0.6173, 0.1151, 0.9884], ["O", 0.5834, 0.8091, 0.5922], ["O", 0.4123, 0.7713, 0.269], ["O", 0.7176, 0.8109, 0.8305], ["O", 0.8053, 0.9466, 0.197], ["Ba", 0.0264, 0.5547, 0.7214], ["Ba", 0.0345, 0.0448, 0.9854], ["O", 0.1056, 0.7322, 0.7529], ["Ba", 0.7003, 0.6044, 0.8882], ["Ba", 0.4638, 0.6975, 0.078], ["Ba", 0.06, 0.6466, 0.9648], ["O", 0.121, 0.0222, 0.1912], ["Ba", 0.2085, 0.2737, 0.7994], ["Ba", 0.7539, 0.1355, 0.1503], ["O", 0.8938, 0.5343, 0.8648], ["Ba", 0.4305, 0.0746, 0.8774], ["O", 0.2904, 0.7006, 0.5083], ["O", 0.7401, 0.578, 0.632], ["Ba", 0.717, 0.1497, 0.8132], ["O", 0.9707, 0.5618, 0.5218], ["Ba", 0.5691, 0.3258, 0.021], ["O", 0.3477, 0.4973, 0.3432], ["Y", 0.9712, 0.1419, 0.6908], ["O", 0.9829, 0.9848, 0.6127], ["Ba", 0.2124, 0.8526, 0.1712], ["Ba", 0.3178, 0.3546, 0.5037], ["O", 0.6068, 0.0659, 0.461], ["O", 0.4012, 0.3387, 0.8939], ["Y", 0.5374, 0.84, 0.7665], ["O", 0.386, 0.2217, 0.6927], ["O", 0.647, 0.3929, 0.8436], ["Ba", 0.9996, 0.3634, 0.4971], ["O", 0.9377, 0.233, 0.1171]]}, "run_times": ["r²SCAN and HSE06 on the channel's crystal in our DFT code (4 atoms): 11 s on 16 vCPUs (Intel Xeon).", "melt and quench of the insulator on the channel with PET-MAD, 10 runs (282 atoms): 935 to 1,796 s each on 16 vCPUs (AMD EPYC, Intel Xeon).", "r²SCAN relaxation of the stack in our DFT code, 10 runs (372 atoms): 709 to 2,861 s each on 16 vCPUs (Intel Xeon).", "melt, quench and vibrations of the glass with PET-MAD, on its energy's gradient, 6 runs (84 atoms): 2,294 to 2,409 s each on 4 vCPUs (AMD EPYC).", "r²SCAN relaxation of the glass in our DFT code, 6 runs (84 atoms): 245 to 556 s each on 16 vCPUs (AMD EPYC, Intel Xeon).", "levels of the glass in our DFT code, once with HSE06 and twice with dielectric-dependent PBE0, 6 runs (84 atoms): 212 to 540 s each on 16 vCPUs (AMD EPYC)."]}